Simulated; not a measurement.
{"formula": "C12H16Br2N2Na2O7S2", "space_group": "C2", "property": "band gap", "method": {"name": "HSE06, without phonons or spin–orbit coupling, but for the values that name the coupling", "program": "dft"}, "notes": ["HSE06's band edges were sought on its k-mesh, at points where the ground state's bands lie at or near their edges, and where its own levels pointed to a narrower gap. So a place that symmetry doesn't fix is usually taken from those bands, and is only rough.", "Coordinates of k are in the reciprocal axes of the conventional cell."], "values": {"band_gap_eV": 4.55, "gap_type": "indirect", "valence_top_at": "near k = (0, 0.6, 0)", "conduction_bottom_at": "zone-boundary point k = (1, 0, 0)", "least_direct_gap_eV": 4.6, "least_direct_gap_at": "zone-boundary point k = (1, 0, 0)", "band_gap_with_spin_orbit_eV": 4.54}, "structure": {"cell": {"a": 10.14, "b": 6.647, "c": 14.573, "beta": 106.31}, "sites": [["Na", "4c", 0.1326, 0.0007, 0.9574], ["C", "4c", 0.0638, 0.1669, 0.3117], ["C", "4c", 0.0651, 0.073, 0.3969], ["C", "4c", 0.1849, 0.1796, 0.2848], ["C", "4c", 0.1932, 0.5042, 0.5734], ["C", "4c", 0.1926, 0.6, 0.6583], ["C", "4c", 0.1867, -0.0088, 0.4545], ["O", "2a", 0, 0.7383, 0], ["O", "4c", 0.0951, 0.1418, 0.1002], ["O", "4c", 0.1907, 0.334, 0.9203], ["O", "4c", 0.1851, 0.8179, 0.8322], ["N", "4c", 0.0789, 0.4768, 0.1583], ["H", "4c", 0.0337, 0.6457, 0.054], ["H", "4c", 0.0311, 0.227, 0.7344], ["H", "4c", -0.0299, 0.0618, 0.4167], ["H", "4c", 0.0998, 0.4382, 0.5284], ["H", "4c", 0.0994, 0.6127, 0.6806], ["H", "4c", 0.103, 0.4017, 0.8897], ["H", "4c", 0.1889, 0.9157, 0.5208], ["H", "4c", 0.2431, 0.3435, 0.8743], ["S", "4c", 0.1746, 0.2839, 0.1709], ["Br", "4c", 0.1598, 0.6704, 0.2537]], "relaxed_in": "r²SCAN+rVV10", "starting_structure": "a measured one from the Crystallography Open Database"}, "ground_state": {"method": "r²SCAN+rVV10", "program": "dft", "energy_above_hull_meV_per_atom": 292, "band_gap_eV": 3.51, "magnetic_order": "none"}, "notes_on_the_results": {"notes": ["The gap with spin–orbit coupling is HSE06's, less the 0.01 eV that the coupling takes from the gap in r²SCAN on this structure.", "The remaining notes are on the crystal's structure and ground state.", "Its volume ends 8% smaller than in the measured structure from which it began. The calculation leaves out thermal and zero-point expansion."], "on_the_method": {"known_error": "In our tests on crystals other than halides to which it gave 4 to 6 eV, HSE06 missed 14 measured band gaps by 0.4 eV on average, nearly always too narrow, and 28 edges of absorption by as much, either way."}}, "run_times": {"this_property": ["HSE06 single point with band energies (43 atoms, 15 k-points, bands at 7 k-points): 59 s on 16 vCPUs (AMD EPYC).", "r²SCAN single point (43 atoms, 24 k-points): 23 s on 4 vCPUs (AMD EPYC).", "r²SCAN single point (43 atoms, 100 k-points): 25 s on 16 vCPUs (AMD EPYC).", "r²SCAN single point with band energies, 2 runs (43 atoms, 24 k-points): 24 s (bands at 36 k-points) and 25 s (bands at 44 k-points) on 16 vCPUs (AMD EPYC).", "r²SCAN+SOC single point with band energies (43 atoms, 24 k-points, with a search for the band edges over many further k-points): 93 s on 16 vCPUs (AMD EPYC).", "Together these used 62 vCPU-minutes.", "Of these, the runs added for a study of the band edges with spin–orbit coupling (methods run: r²SCAN, r²SCAN+SOC) used 46 vCPU-minutes.", "A calculation may also rest on runs that weren't added for it."]}}